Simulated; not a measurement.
{"material": "Au(111) on OsO₂(101) (rutile structure)", "family": "metal films on metallic oxides", "design": {"metal": "Au(111)", "substrate": "OsO2(101)"}, "interface": "Au(111) on OsO₂(101) (rutile structure)", "metal_structure": "fcc", "model": "A clean film on a clean face, at 0 K. It is strained to a common cell with at least six of its atoms to a layer, and never to a smaller one or a multiple of that, even where the two lattices match, so it usually meets the face at many different sites. The work of adhesion is the work to part them, or twice the metal's surface energy if that is less. The contact angle follows from it by the Young–Dupré equation.", "method": "r²SCAN+rVV10 with PAW at 450 eV, in the DFT code. The learned potential PET-MAD searched for the face's reconstruction and the film's placing, and DFT relaxed the lowest that it found, with the ceramic's lower half held and the film's outer layers rigid. There is no dipole correction. Each material's crystal and surface energy, and an insulator's band edges, were calculated once beforehand, and aren't among this design's timed runs.", "check_against_measurements": {"summary": "No measurement of wetting was found for these crystals, so the values are unchecked. On insulating oxides and halides, the same method's changes were 0.73 J/m² off, against 0.84 for predicting none.", "properties": {}}, "known_limit": "There is no Hubbard U, and no spin unless the metal is a magnet, so the oxide's metal ions at the cut face may be poorly described.", "work_of_adhesion_J_per_m2": 1.23, "work_to_part_J_per_m2": 1.23, "work_to_part_before_sides_relax_J_per_m2": 1.63, "work_to_part_by_PET_MAD_J_per_m2": 0.69, "given_back_as_sides_relax_J_per_m2": {"film": 0.21, "ceramic": 0.19}, "contact_angle_degrees": 90, "metal_surface_energy_J_per_m2": 1.22, "ceramic_surface_energy_mean_of_both_faces_J_per_m2": 1.96, "first_layer_above_highest_ceramic_atom_angstrom": 2.09, "first_layer_to_nearest_ceramic_atom": {"Au–O": {"least_angstrom": 2.34, "mean_angstrom": 2.65, "film_atoms": 13, "film_atoms_near_the_least": 7, "near_means_within_angstrom": 0.35}, "Au–Os": {"least_angstrom": 2.74, "mean_angstrom": 3.0, "film_atoms": 13, "film_atoms_near_the_least": 8, "near_means_within_angstrom": 0.35}}, "in_the_top_angstrom_of_a_cell_of_the_bare_face": "2 O and 2 Os", "area_angstrom2": 97.6, "film_principal_strains": [0.0481, -0.0162], "angle_as_laid_between_film_shortest_in_plane_bond_and_face_shortest_repeat_degrees": 17.1, "k_mesh": [3, 3, 1], "crystals": ["OsO₂ is indexed in P42/mnm, with a = 4.453 Å, c = 3.190 Å, as DFT relaxed it. It started from the Crystallography Open Database's entry 9007542, which PET-MAD relaxed first."], "structure_relaxed_by_PET_MAD": {"cell_angstrom": [[-5.478, 8.906, 0.0], [-5.478, -8.906, 0.0], [0.0, 0.0, 29.606]], "elements": ["O", "O", "O", "O", "O", "O", "O", "O", "Os", "Os", "Os", "Os", "Os", "Os", "Os", "Os", "O", "O", "O", "O", "O", "O", "O", "O", "O", "O", "O", "O", "O", "O", "O", "O", "Os", "Os", "Os", "Os", "Os", "Os", "Os", "Os", "O", "O", "O", "O", "O", "O", "O", "O", "O", "O", "O", "O", "O", "O", "O", "O", "Os", "Os", "Os", "Os", "Os", "Os", "Os", "Os", "O", "O", "O", "O", "O", "O", "O", "O", "O", "O", "O", "O", "O", "O", "O", "O", "Os", "Os", "Os", "Os", "Os", "Os", "Os", "Os", "O", "O", "O", "O", "O", "O", "O", "O", "Au", "Au", "Au", "Au", "Au", "Au", "Au", "Au", "Au", "Au", "Au", "Au", "Au", "Au", "Au", "Au", "Au", "Au", "Au", "Au", "Au", "Au", "Au", "Au", "Au", "Au", "Au", "Au", "Au", "Au", "Au", "Au", "Au", "Au", "Au", "Au", "Au", "Au", "Au", "Au", "Au", "Au", "Au", "Au", "Au", "Au", "Au", "Au", "Au", "Au", "Au", "Au"], "positions_angstrom": [[-4.858, 7.581, 5.5], [-4.858, 3.128, 5.5], [-4.858, -5.778, 5.5], [-4.858, -1.325, 5.5], [-7.597, -0.902, 5.5], [-7.597, -5.355, 5.5], [-7.597, 3.552, 5.5], [-2.119, -0.902, 5.5], [-3.634, 4.35, 6.219], [-3.634, -0.103, 6.219], [-9.112, -0.103, 6.219], [-3.634, -4.556, 6.219], [-6.373, -2.124, 6.219], [-6.373, -6.577, 6.219], [-6.373, 2.33, 6.219], [-6.373, 6.783, 6.219], [-8.036, -3.11, 7.008], [-2.558, 1.344, 7.008], [-8.036, 1.344, 7.008], [-2.558, -3.11, 7.008], [-5.298, 5.336, 7.008], [-5.298, 0.883, 7.008], [-5.298, -8.023, 7.008], [-5.298, -3.57, 7.008], [-6.698, -1.38, 8.004], [-6.698, -5.833, 8.004], [-6.698, 3.073, 8.004], [-1.22, -1.38, 8.004], [-9.437, -0.847, 8.004], [-3.959, 3.607, 8.004], [-3.959, -5.3, 8.004], [-3.959, -0.847, 8.004], [-5.571, -4.443, 8.779], [-0.093, 0.011, 8.779], [-5.571, 0.011, 8.779], [-5.571, 4.464, 8.779], [-8.31, -2.237, 8.779], [-2.832, 2.216, 8.779], [-8.31, 2.216, 8.779], [-2.832, -2.237, 8.779], [-4.458, 5.826, 9.588], [-4.458, 1.373, 9.588], [-9.936, 1.373, 9.588], [-4.458, -3.08, 9.588], [-7.197, -3.599, 9.588], [-1.719, 0.854, 9.588], [-7.197, 0.854, 9.588], [-7.197, 5.307, 9.588], [-8.509, -1.382, 10.578], [-3.036, 3.07, 10.577], [-8.507, 3.073, 10.581], [-3.032, -1.379, 10.577], [-5.774, -0.846, 10.576], [-5.774, -5.298, 10.578], [-5.775, 3.607, 10.578], [-5.77, 8.061, 10.577], [-7.396, -4.458, 11.382], [-1.91, -0.003, 11.383], [-7.392, -0.006, 11.387], [-7.389, 4.45, 11.395], [-4.651, 6.687, 11.388], [-4.658, 2.23, 11.386], [-4.649, -6.669, 11.389], [-4.653, -2.221, 11.385], [-6.289, -3.045, 12.124], [-6.276, -7.502, 12.14], [-6.281, 1.398, 12.137], [-6.274, 5.855, 12.143], [-3.545, 5.276, 12.137], [-3.54, 0.824, 12.138], [-9.023, 0.821, 12.13], [-3.537, -3.625, 12.132], [-4.84, 7.55, 13.178], [-4.861, 3.088, 13.168], [-4.838, -5.798, 13.175], [-4.855, -1.359, 13.165], [-7.593, -0.872, 13.173], [-2.126, 3.582, 13.157], [-7.581, 3.6, 13.195], [-2.104, -0.871, 13.154], [-3.745, 4.479, 14.002], [-3.711, 0.027, 13.993], [-9.203, 0.051, 14.017], [-3.724, -4.391, 14.028], [-6.476, -2.27, 14.008], [-6.465, -6.7, 14.002], [-6.467, 2.176, 14.022], [-6.458, 6.652, 14.014], [-8.002, -3.146, 14.575], [-2.5, 1.308, 14.575], [-7.986, 1.312, 14.549], [-2.52, -3.094, 14.582], [-5.263, 5.354, 14.594], [-5.234, 0.898, 14.588], [-5.246, -7.968, 14.582], [-5.266, -3.544, 14.549], [-3.475, -1.256, 16.361], [-4.994, 0.883, 17.196], [-6.235, -1.438, 16.542], [-6.424, -5.439, 16.404], [-2.106, 1.116, 17.303], [-6.692, 2.902, 16.588], [-8.964, -0.851, 16.532], [-8.102, -3.338, 17.157], [-3.803, 3.274, 16.43], [-3.689, -4.924, 16.675], [-10.17, 1.464, 17.182], [-6.22, 7.81, 16.41], [-5.634, 5.31, 17.165], [-1.422, -0.695, 19.339], [-3.644, 1.513, 19.513], [-4.369, -1.303, 19.195], [-5.199, -4.015, 19.109], [-6.077, -6.717, 19.458], [-5.72, 3.557, 19.353], [-6.605, 0.821, 19.391], [-7.199, -1.929, 19.348], [-2.651, 4.17, 19.441], [-7.859, 5.58, 18.985], [-8.598, 2.853, 19.278], [-9.381, 0.05, 19.373], [-4.704, 6.304, 19.453], [-0.153, 0.533, 21.738], [-2.26, 2.588, 21.738], [-3.103, -0.152, 21.738], [-3.946, -2.893, 21.738], [-4.788, -5.633, 21.738], [-4.367, 4.644, 21.738], [-5.21, 1.903, 21.738], [-6.052, -0.837, 21.738], [-6.895, -3.578, 21.738], [-6.474, 6.699, 21.738], [-7.317, 3.958, 21.738], [-8.159, 1.218, 21.738], [-9.002, -1.522, 21.738], [-2.681, -1.751, 24.106], [-4.788, 0.305, 24.106], [-5.631, -2.436, 24.106], [-6.474, -5.176, 24.106], [-1.838, 0.99, 24.106], [-6.895, 2.36, 24.106], [-7.738, -0.38, 24.106], [-8.581, -3.121, 24.106], [-3.946, 3.045, 24.106], [-3.524, -4.491, 24.106], [-9.845, 1.675, 24.106], [-5.21, 7.841, 24.106], [-6.052, 5.1, 24.106]]}, "structure_relaxed_by_DFT": {"cell_angstrom": [[-5.478, 8.906, 0.0], [-5.478, -8.906, 0.0], [0.0, 0.0, 29.606]], "elements": ["O", "O", "O", "O", "O", "O", "O", "O", "Os", "Os", "Os", "Os", "Os", "Os", "Os", "Os", "O", "O", "O", "O", "O", "O", "O", "O", "O", "O", "O", "O", "O", "O", "O", "O", "Os", "Os", "Os", "Os", "Os", "Os", "Os", "Os", "O", "O", "O", "O", "O", "O", "O", "O", "O", "O", "O", "O", "O", "O", "O", "O", "Os", "Os", "Os", "Os", "Os", "Os", "Os", "Os", "O", "O", "O", "O", "O", "O", "O", "O", "O", "O", "O", "O", "O", "O", "O", "O", "Os", "Os", "Os", "Os", "Os", "Os", "Os", "Os", "O", "O", "O", "O", "O", "O", "O", "O", "Au", "Au", "Au", "Au", "Au", "Au", "Au", "Au", "Au", "Au", "Au", "Au", "Au", "Au", "Au", "Au", "Au", "Au", "Au", "Au", "Au", "Au", "Au", "Au", "Au", "Au", "Au", "Au", "Au", "Au", "Au", "Au", "Au", "Au", "Au", "Au", "Au", "Au", "Au", "Au", "Au", "Au", "Au", "Au", "Au", "Au", "Au", "Au", "Au", "Au", "Au", "Au"], "positions_angstrom": [[-4.858, 7.581, 5.5], [-4.858, 3.128, 5.5], [-4.858, -5.778, 5.5], [-4.858, -1.325, 5.5], [-7.597, -0.902, 5.5], [-7.597, -5.355, 5.5], [-7.597, 3.552, 5.5], [-2.119, -0.902, 5.5], [-3.634, 4.35, 6.219], [-3.634, -0.103, 6.219], [-9.112, -0.103, 6.219], [-3.634, -4.556, 6.219], [-6.373, -2.124, 6.219], [-6.373, -6.577, 6.219], [-6.373, 2.33, 6.219], [-6.373, 6.783, 6.219], [-8.036, -3.11, 7.008], [-2.558, 1.344, 7.008], [-8.036, 1.344, 7.008], [-2.558, -3.11, 7.008], [-5.298, 5.336, 7.008], [-5.298, 0.883, 7.008], [-5.298, -8.023, 7.008], [-5.298, -3.57, 7.008], [-6.698, -1.38, 8.004], [-6.698, -5.833, 8.004], [-6.698, 3.073, 8.004], [-1.22, -1.38, 8.004], [-9.437, -0.847, 8.004], [-3.959, 3.607, 8.004], [-3.959, -5.3, 8.004], [-3.959, -0.847, 8.004], [-5.571, -4.443, 8.779], [-0.093, 0.011, 8.779], [-5.571, 0.011, 8.779], [-5.571, 4.464, 8.779], [-8.31, -2.237, 8.779], [-2.832, 2.216, 8.779], [-8.31, 2.216, 8.779], [-2.832, -2.237, 8.779], [-4.458, 5.826, 9.588], [-4.458, 1.373, 9.588], [-9.936, 1.373, 9.588], [-4.458, -3.08, 9.588], [-7.197, -3.599, 9.588], [-1.719, 0.854, 9.588], [-7.197, 0.854, 9.588], [-7.197, 5.307, 9.588], [-8.529, -1.384, 10.582], [-3.053, 3.068, 10.582], [-8.525, 3.072, 10.585], [-3.052, -1.377, 10.583], [-5.794, -0.845, 10.58], [-5.792, -5.296, 10.583], [-5.787, 3.607, 10.584], [-5.786, 8.065, 10.583], [-7.43, -4.46, 11.388], [-1.938, -0.0, 11.389], [-7.424, -0.006, 11.385], [-7.414, 4.453, 11.391], [-4.678, 6.684, 11.387], [-4.681, 2.224, 11.386], [-4.681, -6.669, 11.392], [-4.686, -2.219, 11.388], [-6.33, -3.043, 12.134], [-6.324, -7.49, 12.142], [-6.321, 1.394, 12.131], [-6.32, 5.868, 12.149], [-3.6, 5.264, 12.14], [-3.579, 0.817, 12.154], [-9.062, 0.818, 12.144], [-3.575, -3.62, 12.121], [-4.9, 7.534, 13.167], [-4.919, 3.062, 13.165], [-4.907, -5.804, 13.164], [-4.92, -1.381, 13.174], [-7.658, -0.851, 13.168], [-2.194, 3.594, 13.167], [-7.642, 3.606, 13.174], [-2.154, -0.842, 13.167], [-3.834, 4.45, 14.008], [-3.793, 0.01, 13.992], [-9.29, 0.035, 14.01], [-3.816, -4.4, 13.982], [-6.575, -2.259, 13.987], [-6.555, -6.681, 14.009], [-6.555, 2.182, 13.983], [-6.524, 6.672, 14.009], [-8.116, -3.131, 14.579], [-2.594, 1.312, 14.612], [-8.093, 1.357, 14.55], [-2.605, -3.097, 14.538], [-5.362, 5.328, 14.594], [-5.345, 0.876, 14.58], [-5.33, -7.954, 14.573], [-5.375, -3.581, 14.539], [-3.076, -1.438, 16.428], [-5.012, 0.554, 16.885], [-5.867, -2.063, 16.698], [-6.492, -5.294, 16.464], [-2.058, 1.117, 16.95], [-6.951, 2.546, 16.728], [-8.273, -0.506, 16.594], [-8.469, -3.218, 16.891], [-4.074, 3.231, 16.546], [-3.658, -4.633, 16.706], [-10.03, 1.632, 16.912], [-5.669, 7.853, 16.434], [-6.26, 5.199, 16.908], [-1.502, -0.654, 19.04], [-3.699, 1.486, 19.145], [-4.448, -1.269, 19.052], [-5.357, -3.976, 18.934], [-6.168, -6.718, 19.135], [-5.722, 3.513, 19.106], [-6.718, 0.796, 19.047], [-7.396, -1.929, 19.113], [-2.762, 4.159, 19.106], [-7.943, 5.595, 19.04], [-8.703, 2.845, 19.105], [-9.567, 0.034, 19.095], [-4.862, 6.257, 19.053], [-0.247, 0.518, 21.392], [-2.354, 2.573, 21.392], [-3.196, -0.167, 21.392], [-4.039, -2.907, 21.392], [-4.882, -5.648, 21.392], [-4.461, 4.629, 21.392], [-5.303, 1.888, 21.392], [-6.146, -0.852, 21.392], [-6.989, -3.592, 21.392], [-6.568, 6.684, 21.392], [-7.41, 3.944, 21.392], [-8.253, 1.203, 21.392], [-9.096, -1.537, 21.392], [-2.775, -1.766, 23.76], [-4.882, 0.29, 23.76], [-5.725, -2.451, 23.76], [-6.568, -5.191, 23.76], [-1.932, 0.975, 23.76], [-6.989, 2.345, 23.76], [-7.832, -0.395, 23.76], [-8.674, -3.136, 23.76], [-4.039, 3.03, 23.76], [-3.618, -4.506, 23.76], [-9.939, 1.66, 23.76], [-5.303, 7.826, 23.76], [-6.146, 5.086, 23.76]]}, "run_times": ["search of a film's placings with PET-MAD (148 atoms): 169 s on 16 vCPUs (AMD EPYC).", "r²SCAN+rVV10 relaxation of a slab, 5 runs (52 to 148 atoms): 56 to 1,763 s each on 16 vCPUs (AMD EPYC, Intel Xeon)."]}